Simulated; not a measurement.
{"formula": "FeTe", "space_group": "Cmme", "property": "Bader charges", "method": {"name": "r²SCAN+rVV10, with Bader's analysis of the density", "program": "our DFT code", "known_error": "In our tests on over 100 crystals, our DFT code's and VASP's mean charges of an element differed by 0.01 e in the median, and by about 0.3 e at most, in perchlorates, where our DFT code's match a calculation with all the electrons."}, "notes": ["A Bader charge is not an oxidation state: in a salt it's usually smaller, and in an alloy it also counts how the atoms share the space.", "Our own script averages the atoms' charges, and gives any maximum of the density on a bond between two like atoms of a non-metal or metalloid to those atoms.", "The values leave out spin–orbit coupling.", "The remaining notes are on the crystal's structure and ground state.", "In square sheets of Fe in tetrahedra, r²SCAN gives moments that are too large, and often a gap. Real crystals with such sheets are mostly metals, with smaller moments or, as in FeSe and LiFeAs, no magnetic order.", "r²SCAN+rVV10 can choose the wrong magnetic order, or give one to a crystal that really has none."], "caution": "The crystal's structure or ground state is in some doubt; see the notes after the results.", "structure": {"cell": {"a": 5.499, "b": 5.883, "c": 6.217}, "sites": [["Fe", "4a", 0.25, 0, 0], ["Te", "4g", 0, 0.25, 0.2675]], "relaxed_in": "r²SCAN+rVV10", "starting_structure": "a calculated one from the Open Quantum Materials Database"}, "values": {"mean_charges_e": {"Fe": 0.54, "Te": -0.54}, "mean_basin_volumes_Å3": {"Fe": 14.1, "Te": 36.2}}, "ground_state": {"method": "r²SCAN+rVV10", "program": "our DFT code", "energy_above_hull_meV_per_atom": 0, "magnetic_order": "antiferromagnetic"}, "notes_on_the_results": {"notes": ["The remaining notes are on the crystal's structure and ground state.", "The crystal's relaxation began in space group Pmmn with 4 atoms in the primitive cell, and didn't keep that symmetry.", "Only estimates put some other structures of this formula higher, so one may still be lower. They rest partly on a stored DFT result in our DFT code's r²SCAN, shifted by a fit to the scale of our DFT code's r²SCAN+rVV10, and partly on a structure that a learned potential relaxed, and DFT didn't."]}, "run_times": {"this_property": ["Our DFT code, r²SCAN+rVV10 single point with Bader charges (8 atoms, 200 k-points, spin-polarised): 79 s on 4 vCPUs (Intel Xeon)."]}}